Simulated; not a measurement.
{"formula": "Hf2TaAlB8", "space_group": "P6/mmm", "property": "Bader charges", "method": {"name": "r²SCAN, with Bader's analysis of the density", "program": "our DFT code", "known_error": "In our tests on over 100 crystals, our DFT code's and VASP's mean charges of an element differed by 0.01 e in the median, and by about 0.3 e at most, in perchlorates, where our DFT code's match a calculation with all the electrons."}, "notes": ["Sites are numbered by element in the order of the structure's list, and are given only where an element's atoms differ by 0.05 e or more.", "A Bader charge is not an oxidation state: in a salt it's usually smaller, and in an alloy it also counts how the atoms share the space.", "Our own script averages the atoms' charges, and gives any maximum of the density on a bond between two like atoms of a non-metal or metalloid to those atoms.", "Electrons between the atoms, as in an electride, count as an atom's unless the density has a maximum there.", "The values leave out spin–orbit coupling."], "values": {"mean_charges_e": {"Hf": 1.64, "Ta": 1.55, "Al": 2.35, "B": -0.9}, "charges_of_unlike_sites_e": {"B1": -0.81, "B2": -0.98}, "mean_basin_volumes_Å3": {"Hf": 11.5, "Ta": 11.3, "Al": 4.3, "B": 9.2}}, "structure": {"cell": {"a": 3.084, "c": 13.627}, "sites": [["Hf", "2e", 0, 0, 0.2473], ["Ta", "1a", 0, 0, 0], ["Al", "1b", 0, 0, 0.5], ["B", "4h", "1/3", "2/3", 0.1216], ["B", "4h", "1/3", "2/3", 0.382]], "relaxed_in": "r²SCAN", "starting_structure": "a calculated one, made by putting other elements into a structure from the Materials Project or the Crystallography Open Database and relaxing it with the learned potential PET-OMat"}, "ground_state": {"method": "r²SCAN", "program": "our DFT code", "energy_above_hull_meV_per_atom": 58, "magnetic_order": "none"}, "run_times": {"this_property": ["Our DFT code, r²SCAN single point with Bader charges (12 atoms, 1,024 k-points): 32 s on 4 vCPUs (AMD EPYC)."]}}